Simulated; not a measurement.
{"material": "amorphous Sn₀.₆Sr₀.₄O₁.₆ on 4H-SiC", "family": "amorphous insulators on GaN and silicon carbide", "design": {"channel": "4H-SiC", "host": "Sn", "guest": "Sr", "share": 0.4, "nitrogen": 0}, "what": "one cell of amorphous Sn₀.₆Sr₀.₄O₁.₆", "formula": "Sn24Sr16O64", "method": "Quenched from the melt with the learned potential PET-MAD, which also gave the vibrations, and relaxed with its cell in r²SCAN (our DFT code). The gap with vibrations is from one snapshot, so its difference from the gap at rest is noisy. A gap is at Γ. It passes over one filled level for every 20 anions, and up to as many empty ones that are spread over fewer than ten atoms. The optical permittivity is from r²SCAN in VASP.", "check_against_measurements": {"summary": "Barriers for holes were compared with 18 photoemission values from three groups, mostly of simple oxides on GaN. A change of insulator within one group's values was 0.63 eV off, against 1.03 eV for predicting no change, but among the metal oxides alone it was hardly better than predicting no change. Barriers for electrons failed the same check (1.6 eV off, no better than no change), and oxynitrides, the interface's own dipole and the other properties are unchecked.", "properties": {"barrier for holes": {"bar": "missed, with an error in a change of 0.63 eV, where 0.5 was allowed and predicting no change gives 1.03", "least_change_taken_as_resolved": "0.65 eV"}}, "failed": {"barrier for electrons": "an error in a change of 1.63 eV, against a bar of 0.50 and 1.60 for predicting no change"}}, "known_limit": "Against 12 measured cases on GaN and SiC, ten of this method's conduction edges were within about 0.8 eV, as often high as low. MgO's was about 3 eV too low, and that of an oxide of Al and Ti 1.5 eV too high. So a change in the barrier for electrons between insulators was no better than predicting none.", "caveats": ["By our own rule, a cell is partly crystallised if its cations' strongest Bragg peak is over half a perfect crystal's. Glassy ones have 0.15 to 0.4 of it, and some lie between.", "The hybrid's gaps of these glasses can miss those of real films by about 2 eV either way. Silica's is 9.9 eV against a measured 8.9 (Afanas'ev and Stesmans, 2000), and MgO's barriers on GaN are 2.3 eV for holes and 0.1 for electrons, against a measured 1.2 and 2.8 (Supardan and colleagues, 2019)."], "quench_ps": 13.8, "partly_crystallised": false, "density_g_cm3": 5.1, "optical_permittivity_zz": 3.287, "gap_ev": {"r2scan": 2.352, "hse06": 3.38, "dielectric_dependent_pbe0": 4.62, "dielectric_dependent_pbe0_with_vibrations": 4.275}, "cations": {"Sn": {"anions_around": 5.417, "median_bond_angstrom": 2.049}, "Sr": {"anions_around": 6.188, "median_bond_angstrom": 2.54}}, "largest_force_left_ev_angstrom": 0.045, "structure_from_learned_potential": {"lattice_angstrom": [[12.048, 0.0, 0.0], [0.0, 12.048, 0.0], [0.0, 0.0, 12.048]], "sites_fractional": [["O", 0.2198, 0.9677, 0.1851], ["O", 0.8979, 0.5099, 0.9725], ["Sn", 0.5655, 0.8068, 0.6782], ["O", 0.5967, 0.833, 0.5097], ["Sn", 0.1008, 0.8625, 0.8701], ["Sr", 0.3134, 0.3672, 0.3703], ["O", 0.3368, 0.6345, 0.7918], ["O", 0.3596, 0.7062, 0.5493], ["Sr", 0.6317, 0.1003, 0.5426], ["O", 0.5835, 0.9755, 0.6914], ["O", 0.718, 0.6272, 0.8611], ["Sr", 0.0767, 0.4218, 0.554], ["Sn", 0.7645, 0.8471, 0.5294], ["O", 0.0478, 0.2902, 0.8633], ["O", 0.6723, 0.2869, 0.0961], ["Sn", 0.4061, 0.569, 0.6334], ["Sn", 0.0135, 0.2924, 0.2446], ["O", 0.2388, 0.5189, 0.6328], ["Sr", 0.1902, 0.3471, 0.025], ["O", 0.4749, 0.245, 0.9895], ["Sn", 0.7447, 0.4756, 0.9201], ["Sr", 0.599, 0.3929, 0.4658], ["Sn", 0.6064, 0.6865, 0.9699], ["Sn", 0.5631, 0.4036, 0.1601], ["O", 0.9079, 0.7598, 0.5574], ["Sr", 0.8817, 0.6967, 0.748], ["O", 0.7724, 0.178, 0.8356], ["O", 0.9909, 0.2858, 0.0853], ["Sr", 0.1474, 0.1751, 0.7338], ["O", 0.3666, 0.9794, 0.9087], ["O", 0.7156, 0.279, 0.5862], ["Sr", 0.0089, 0.6568, 0.0596], ["O", 0.7979, 0.0754, 0.0821], ["Sn", 0.1729, 0.8542, 0.2873], ["O", 0.2278, 0.7864, 0.9457], ["O", 0.045, 0.4128, 0.3558], ["Sr", 0.948, 0.1443, 0.9623], ["Sn", 0.6147, 0.2145, 0.8986], ["O", 0.0767, 0.0189, 0.8465], ["O", 0.2657, 0.556, 0.3211], ["O", 0.4601, 0.0372, 0.4302], ["Sn", 0.3201, 0.1189, 0.5009], ["Sn", 0.4547, 0.0273, 0.773], ["O", 0.438, 0.5138, 0.4715], ["Sn", 0.7548, 0.181, 0.1969], ["O", 0.2948, 0.306, 0.8088], ["O", 0.0546, 0.1288, 0.2791], ["Sn", 0.2058, 0.129, 0.2118], ["O", 0.6824, 0.7787, 0.0789], ["O", 0.554, 0.8115, 0.8624], ["O", 0.9711, 0.2409, 0.6295], ["O", 0.1364, 0.5297, 0.9059], ["Sr", 0.9823, 0.0713, 0.4565], ["Sn", 0.0971, 0.5624, 0.2871], ["O", 0.468, 0.4249, 0.6876], ["O", 0.267, 0.1537, 0.0594], ["O", 0.4182, 0.4497, 0.1006], ["O", 0.1849, 0.0271, 0.5033], ["O", 0.3924, 0.863, 0.722], ["Sr", 0.7121, 0.645, 0.2359], ["O", 0.0748, 0.6315, 0.439], ["O", 0.8605, 0.2466, 0.302], ["O", 0.3175, 0.1604, 0.3326], ["Sn", 0.3792, 0.7841, 0.872], ["Sn", 0.8258, 0.2665, 0.7], ["O", 0.6473, 0.4676, 0.2835], ["O", 0.1202, 0.7614, 0.7345], ["O", 0.471, 0.039, 0.1709], ["O", 0.6513, 0.1202, 0.3136], ["O", 0.454, 0.2385, 0.5215], ["Sn", 0.946, 0.731, 0.3981], ["O", 0.6448, 0.5313, 0.0499], ["Sn", 0.1742, 0.6027, 0.7595], ["Sn", 0.4174, 0.0931, 0.0237], ["O", 0.1856, 0.2959, 0.2201], ["Sn", 0.9966, 0.4411, 0.8562], ["O", 0.7335, 0.8102, 0.6919], ["Sn", 0.4863, 0.1423, 0.2995], ["O", 0.5169, 0.1895, 0.7583], ["O", 0.4829, 0.6873, 0.2742], ["O", 0.0192, 0.5362, 0.7189], ["Sr", 0.222, 0.8419, 0.5708], ["O", 0.785, 0.7794, 0.3732], ["O", 0.3386, 0.0974, 0.6726], ["Sr", 0.316, 0.6208, 0.1296], ["O", 0.5694, 0.0552, 0.9321], ["O", 0.8069, 0.0026, 0.517], ["O", 0.1268, 0.511, 0.1351], ["O", 0.9584, 0.8001, 0.9187], ["Sr", 0.7263, 0.9323, 0.9582], ["O", 0.2428, 0.2679, 0.5596], ["O", 0.626, 0.3767, 0.8726], ["Sn", 0.3875, 0.2809, 0.6749], ["O", 0.4918, 0.3043, 0.284], ["O", 0.038, 0.8722, 0.38], ["Sn", 0.3779, 0.6535, 0.3945], ["O", 0.5446, 0.6451, 0.6827], ["O", 0.307, 0.8154, 0.3719], ["O", 0.8407, 0.4101, 0.7873], ["Sr", 0.5217, 0.8757, 0.3226], ["O", 0.4421, 0.6715, 0.9843], ["O", 0.9352, 0.6352, 0.2575], ["Sr", 0.4316, 0.4405, 0.8942], ["O", 0.1438, 0.7209, 0.2016]]}, "structure_after_r2scan": {"lattice_angstrom": [[11.674, 0.104, -0.198], [0.104, 12.062, -0.59], [-0.198, -0.59, 12.23]], "sites_fractional": [["O", 0.2102, 0.9621, 0.1948], ["O", 0.9059, 0.5025, 0.987], ["Sn", 0.5369, 0.7952, 0.6432], ["O", 0.58, 0.7844, 0.4837], ["Sn", 0.1103, 0.8584, 0.8889], ["Sr", 0.3097, 0.3691, 0.3761], ["O", 0.3241, 0.62, 0.7856], ["O", 0.3798, 0.7135, 0.5542], ["Sr", 0.6185, 0.1016, 0.5485], ["O", 0.5651, 0.9607, 0.6617], ["O", 0.7275, 0.6348, 0.8845], ["Sr", 0.0757, 0.3718, 0.5663], ["Sn", 0.7529, 0.8305, 0.5217], ["O", 0.0557, 0.2899, 0.9159], ["O", 0.6642, 0.2725, 0.0606], ["Sn", 0.4002, 0.5633, 0.6286], ["Sn", 0.0114, 0.3161, 0.2746], ["O", 0.2263, 0.5235, 0.6095], ["Sr", 0.2212, 0.359, 0.0485], ["O", 0.4535, 0.2635, 0.9834], ["Sn", 0.7462, 0.4797, 0.9279], ["Sr", 0.6242, 0.3641, 0.4513], ["Sn", 0.6141, 0.694, 0.997], ["Sn", 0.5427, 0.3831, 0.1308], ["O", 0.9136, 0.7663, 0.5492], ["Sr", 0.8752, 0.7033, 0.756], ["O", 0.7683, 0.1799, 0.842], ["O", 0.9098, 0.3094, 0.1396], ["Sr", 0.1537, 0.1558, 0.7785], ["O", 0.3252, 0.0559, 0.8663], ["O", 0.7255, 0.2696, 0.5903], ["Sr", 0.0155, 0.6567, 0.0739], ["O", 0.805, 0.0953, 0.1446], ["Sn", 0.1907, 0.8619, 0.3119], ["O", 0.2625, 0.811, 0.945], ["O", 0.0802, 0.4409, 0.3792], ["Sr", 0.933, 0.1539, 0.9902], ["Sn", 0.6052, 0.226, 0.8943], ["O", 0.0594, 0.0097, 0.8732], ["O", 0.2968, 0.5599, 0.329], ["O", 0.4804, 0.0292, 0.3939], ["Sn", 0.3287, 0.098, 0.4723], ["Sn", 0.4488, 0.0304, 0.7594], ["O", 0.4727, 0.5181, 0.4789], ["Sn", 0.7637, 0.2528, 0.2086], ["O", 0.276, 0.3161, 0.7766], ["O", 0.0438, 0.1471, 0.2875], ["Sn", 0.1908, 0.1237, 0.2114], ["O", 0.6719, 0.7857, 0.1273], ["O", 0.5525, 0.8289, 0.9206], ["O", 0.9852, 0.2393, 0.6792], ["O", 0.1446, 0.5297, 0.9032], ["Sr", 0.8777, 0.0548, 0.3444], ["Sn", 0.127, 0.5831, 0.2995], ["O", 0.4578, 0.421, 0.6778], ["O", 0.2505, 0.1483, 0.0649], ["O", 0.4066, 0.4623, 0.0868], ["O", 0.2252, 0.9673, 0.4527], ["O", 0.3904, 0.8618, 0.7368], ["Sr", 0.7323, 0.6031, 0.2425], ["O", 0.1238, 0.7159, 0.4258], ["O", 0.8646, 0.2858, 0.3521], ["O", 0.32, 0.1566, 0.3211], ["Sn", 0.4031, 0.7586, 0.8608], ["Sn", 0.8253, 0.2562, 0.7148], ["O", 0.6722, 0.4028, 0.249], ["O", 0.1124, 0.7528, 0.743], ["O", 0.4924, 0.0505, 0.1361], ["O", 0.6575, 0.1761, 0.3215], ["O", 0.4587, 0.2337, 0.5049], ["Sn", 0.9555, 0.7589, 0.3905], ["O", 0.6521, 0.5347, 0.0598], ["Sn", 0.1599, 0.5914, 0.754], ["Sn", 0.4029, 0.1093, 0.0076], ["O", 0.1719, 0.295, 0.2188], ["Sn", 0.0047, 0.4316, 0.8659], ["O", 0.7121, 0.7826, 0.6668], ["Sn", 0.4932, 0.1434, 0.2829], ["O", 0.5135, 0.1913, 0.745], ["O", 0.5299, 0.6445, 0.2742], ["O", 0.0084, 0.5152, 0.7233], ["Sr", 0.2089, 0.8258, 0.5863], ["O", 0.7809, 0.7765, 0.3617], ["O", 0.3395, 0.0859, 0.639], ["Sr", 0.3378, 0.646, 0.1429], ["O", 0.5534, 0.0657, 0.912], ["O", 0.774, 0.9849, 0.4956], ["O", 0.1378, 0.513, 0.1474], ["O", 0.9773, 0.7806, 0.9322], ["Sr", 0.6716, 0.9664, 0.0426], ["O", 0.2398, 0.2454, 0.5329], ["O", 0.6162, 0.3864, 0.871], ["Sn", 0.3787, 0.274, 0.654], ["O", 0.4612, 0.2982, 0.2422], ["O", 0.0148, 0.8955, 0.3373], ["Sn", 0.4247, 0.6565, 0.3975], ["O", 0.5162, 0.663, 0.7254], ["O", 0.356, 0.794, 0.3264], ["O", 0.8395, 0.405, 0.7997], ["Sr", 0.5585, 0.8504, 0.2988], ["O", 0.4507, 0.6497, 0.9735], ["O", 0.9516, 0.6251, 0.2794], ["Sr", 0.4149, 0.4546, 0.8795], ["O", 0.1548, 0.7279, 0.2097]]}, "run_times": ["r²SCAN and HSE06 on the channel's crystal in our DFT code (8 atoms): 8 s on 16 vCPUs (Intel Xeon).", "melt, quench and vibrations of the glass with PET-MAD, 6 runs (104 atoms): 1,438 to 1,972 s each on 4 vCPUs (AMD EPYC).", "r²SCAN relaxation of the glass in our DFT code, 6 runs (104 atoms): 246 to 661 s each on 16 vCPUs (Intel Xeon).", "levels of the glass in our DFT code, once with HSE06 and twice with dielectric-dependent PBE0, 6 runs (104 atoms): 489 to 994 s each on 16 vCPUs (Intel Xeon).", "melt and quench of the insulator on the channel with PET-MAD, 10 runs (279 atoms): 1,018 to 1,504 s each on 16 vCPUs (AMD EPYC).", "r²SCAN relaxation of the stack in our DFT code, 10 runs (375 atoms): 306 to 969 s each on 16 vCPUs (Intel Xeon)."]}